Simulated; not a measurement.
{"formula": "Th2CP", "space_group": "R-3m", "property": "orbital make-up of the electronic states", "method": {"name": "r²SCAN, with Löwdin's projections of the states", "program": "our DFT code", "known_error": "In our tests on 61 crystals, our DFT code and VASP agreed within 0.05 eV on a centre and 1 point on a share nine times in ten, but another choice of orbitals often changes a share by 10 to 60% of itself, and typically moves a centre by 0.1 eV, or by 0.3 for an early metal's d and 0.7 for a metal's p."}, "notes": ["Our DFT code projects the states on free atoms' orbitals, made orthogonal by Löwdin's method, and our own script averages over energy, so counts and shares are approximate.", "A shell's centre is the mean energy of the middle 80% of its filled states, over all its element's atoms, and its marks are the means around their 10% and 90% points. Its count includes its share of the bonds, so a formally empty shell has one too.", "Energies are from the Fermi level, and states are counted down to −12 eV, or −17 for Th 6d, C 2p and P 3p. A shell may have gaps between its marks, so its centre is a mean and needn't be a level. Weight in a distant band can pull a mark far out, and the centre too.", "Densities of states are of both spins, and are converged to about 5%, except beside narrow peaks and in dips. Those at the Fermi level are averaged over about 0.1 eV, so beside a steep edge they take in its tail.", "The rest of the states lies in shells that aren't named, such as most elements' outer s, or in no orbital, as between the atoms. Most metals' empty p shells aren't projected on, so their neighbours' counts and shares take in part of that weight.", "The d shell of Th is wide enough to take in part of the neighbours' states, so its weight in the filled states and at the Fermi level can be too high.", "The f shell of Th is empty in the free atom, so its count is mixed in from other states, and its weight in the filled states and at the Fermi level depends much on the projection.", "These states are calculated without spin–orbit coupling, which would split Th 5f and Th 6d."], "values": {"filled_shells": {"Th 6d": {"electrons_per_atom": 2.5, "centre_eV": null, "lower_mark_eV": null, "upper_mark_eV": -0.8}, "Th 5f": {"electrons_per_atom": 0.5, "centre_eV": -1.89, "lower_mark_eV": -5.8, "upper_mark_eV": -0.3}, "C 2p": {"electrons_per_atom": 3.2, "centre_eV": -1.86, "lower_mark_eV": -3.4, "upper_mark_eV": -1.1}, "P 3p": {"electrons_per_atom": 3.7, "centre_eV": -2.78, "lower_mark_eV": -4.0, "upper_mark_eV": -1.4}}, "states_at_the_fermi_level_per_eV_per_atom": 0.41, "mean_states_per_eV_per_atom_in_ranges_from_the_fermi_level": {"−1.5 to 0 eV": 0.5, "−0.3 to 0 eV": 0.38, "0 to 0.3 eV": 0.41, "0 to 1.5 eV": 0.52}, "shares_at_the_fermi_level_percent": {"Th 6d": 57, "Th 5f": 25, "C 2p": 7, "P 3p": 7, "the rest": 3}, "states_at_the_fermi_level_per_eV_per_atom_of_its_element": {"Th 6d": 0.47, "Th 5f": 0.21, "C 2p": 0.12, "P 3p": 0.12}}, "structure": {"cell": {"a": 3.941, "c": 19.898}, "sites": [["Th", "6c", 0, 0, 0.2597], ["C", "3a", 0, 0, 0], ["P", "3b", 0, 0, 0.5]], "relaxed_in": "r²SCAN", "starting_structure": "a calculated one from the Alexandria database"}, "ground_state": {"method": "r²SCAN", "program": "our DFT code", "energy_above_hull_meV_per_atom": 0, "magnetic_order": "none"}, "notes_on_the_results": {"notes": ["Part of Th 6d lies far down, among the s bands, which pull its lower mark down to −8.8 eV, and can pull its centre too, which comes out at −2.90 eV, so neither is given as a value.", "Within 1.5 eV of the Fermi level the density of states, per eV and atom and averaged over about 0.1 eV, is highest (1.79) at the lower end of that range. Within 1.5 eV of the Fermi level it is lowest (0.22) at −0.75 eV."]}, "run_times": {"this_property": ["Our DFT code, r²SCAN single point with density of states (4 atoms, 11×11×11 k-mesh, 20×20×20 k-mesh for the density of states): 28 s on 16 vCPUs (Intel Xeon)."]}}